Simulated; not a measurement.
{"material": "amorphous SiO₂/largely crystalline HfO₂ with an oxide layer of 75% Ce and 25% Lu", "family": "dipole layers between amorphous silica and largely crystalline hafnia", "design": {"dopant": "Lu", "codopant": "Ce", "share": 75}, "added_cations_1e14_per_cm2": {"Ce": 5.44, "Lu": 1.81}, "method": "Learned potentials made this structure. NEP89 quenched the two films, and PET-MAD relaxed them, and then, with every mass set to 25 u, melted the middle of the stack at 5000 K, held it at 3200 K for 4.5 ps, cooled it to 1400 K in 9 ps and then to 100 K, and relaxed it. r²SCAN at 500 eV (PAW, Γ point, dipole correction) then relaxed it for up to 12 steps, towards 0.12 eV/Å. Atoms tagged 0 stayed where the potentials put them, and those tagged 2 moved as one body. The undoped stacks' and crystalline oxides' values were calculated beforehand in the DFT code, with the same PAW files. A threshold shift is the vacuum step of a blank, which is the same stack with a layer of HfO₂, less this stack's.", "check_against_measurements": "This method missed its check: for six elements, differences between mean shifts were 0.32 V off, where 0.25 was allowed and predicting no change gives 0.44. That supports a large change's direction, and not its size. The other quantities are unchecked. No measured shift was compared for Ce. No measured shift was compared for Lu.", "limits": "There is no silicon channel, gate metal or fixed charge, and the layer was put at the interface by hand. The potentials have no explicit long-range electrostatics. PET-MAD's energies favour large dipoles more than r²SCAN's do, so it probably exaggerates differences between layers. The slab's free faces can set its gap. The melt's height is fixed by an assumed volume for each oxide, which the added thickness mostly repeats.", "note": "This is one small glass. Its step scatters from glass to glass by 0.6 to 1.2 V, depending on the layer, so only the mean of many is a prediction. A state's shares are as the DFT code divides it among the atoms, and another division would give other shares.", "zero_of_the_shifts": "The blank only adds HfO₂ to HfO₂, which should shift nothing, yet its vacuum step lies 0.26 ± 0.05 V from that of the stack with no layer, for an unknown cause. So the zero of these shifts is unsure by about that much, and those from the blank were mostly more negative than the measured ones.", "threshold_shift_of_all_cells_V": {"mean": -0.427, "standard_error": 0.062, "cells": 127, "mean_from_the_stack_with_no_layer": -0.159}, "r2SCAN": {"vacuum_step_hafnia_less_silica_eV": -1.847, "slab_gap_eV": 1.277, "highest_filled_state_shares": {"O": 0.84, "Si": 0.03, "Hf": 0.0, "Ce": 0.0, "Lu": 0.13}, "lowest_empty_state_shares": {"O": 0.04, "Si": 0.0, "Hf": 0.0, "Ce": 0.96, "Lu": 0.0}, "threshold_shift_V": 0.792, "largest_force_left_eV_per_angstrom": 0.112, "dopants": {"Ce": {"effective_coordination_number": 5.01, "oxygen_bond_angstrom": 2.223, "share_of_its_oxygens_on_Si": 0.47, "share_of_its_oxygens_on_Hf": 0.6}, "Lu": {"effective_coordination_number": 5.34, "oxygen_bond_angstrom": 2.182, "share_of_its_oxygens_on_Si": 0.8, "share_of_its_oxygens_on_Hf": 0.2}}, "Si_O_Si_bridges": 40, "oxygens_on_one_Si": 17, "O_O_bonds": 0}, "structure_from_the_learned_potentials": {"cell_angstrom": [10.5, 10.5, 30.0], "elements": "O Si O O O Si Si Si Si O O Si O O Si O O Si O O O Si O O O O O Si Si Si O O O O O Si O Si O Si O O O Si Si O O O Si Si O O Si O Si O O O O O O Si O O Si O O O O O O Si Hf O O Hf O Hf O Hf O O Hf O Hf O O O O O Hf Hf Hf O O Hf O O O Hf O Hf O Hf O O O O Hf Hf Hf Hf O Hf O O O Hf O O O O O Hf O Hf O O O O Hf O O O O Hf O O O O O Hf O O Ce Ce Ce Lu O O O O Ce O Lu O O O O Ce O O O O O O Ce", "tags": "00010110100001111010110111100011010001011100000110011110100001100101011122221121112222111111222122112222111122111222211221212211111221112122221111111111111111111111111", "positions_angstrom": [[9.705, 2.914, 5.546], [5.353, 4.503, 6.957], [2.316, 9.972, 6.071], [5.714, 4.113, 10.977], [0.91, 6.389, 7.887], [7.903, 7.096, 14.699], [5.104, 0.406, 12.133], [0.956, 6.766, 6.287], [5.476, 8.059, 16.474], [6.154, 0.969, 8.152], [7.594, 1.298, 5.984], [10.492, 2.656, 8.696], [0.578, 3.699, 7.601], [8.333, 8.407, 10.715], [5.921, 5.074, 15.529], [0.396, 4.615, 12.025], [1.727, 9.858, 10.605], [9.18, 1.547, 6.323], [5.357, 10.406, 10.584], [6.654, 5.392, 6.577], [2.548, 3.04, 12.113], [1.562, 8.414, 11.364], [1.204, 1.643, 9.074], [8.059, 1.924, 11.769], [8.304, 7.713, 13.256], [6.639, 4.181, 16.72], [8.347, 4.62, 11.884], [7.882, 5.614, 7.583], [3.874, 9.891, 6.607], [2.011, 6.292, 9.072], [2.67, 0.95, 20.587], [6.667, 6.37, 10.273], [5.508, 2.968, 6.44], [2.668, 8.212, 12.506], [10.183, 0.298, 5.973], [0.75, 9.684, 6.536], [4.953, 0.424, 5.905], [8.109, 7.049, 9.876], [9.308, 1.839, 7.921], [1.049, 3.276, 12.667], [9.9, 0.411, 10.355], [5.056, 4.163, 14.502], [0.666, 5.363, 5.464], [6.073, 1.426, 6.587], [3.725, 6.947, 6.77], [9.153, 5.271, 6.738], [5.13, 4.514, 8.578], [2.231, 4.828, 9.627], [9.666, 4.71, 10.966], [10.303, 4.247, 6.28], [4.221, 5.457, 6.312], [9.915, 3.44, 9.979], [0.801, 0.118, 9.524], [0.112, 8.316, 12.095], [6.332, 4.869, 9.716], [3.804, 10.355, 8.171], [5.345, 2.005, 12.517], [2.442, 7.147, 5.834], [4.506, 8.368, 6.532], [0.769, 9.697, 8.169], [0.193, 8.203, 6.07], [9.047, 8.654, 12.174], [8.956, 10.215, 12.66], [7.91, 7.113, 8.233], [4.909, 0.551, 9.121], [0.102, 1.936, 12.494], [7.689, 4.542, 8.804], [4.141, 1.881, 9.538], [3.37, 6.848, 8.366], [3.54, 0.427, 12.654], [9.438, 6.123, 10.188], [9.397, 1.053, 11.777], [0.958, 6.46, 24.097], [0.949, 2.457, 22.529], [0.957, 4.983, 22.713], [4.456, 1.206, 24.11], [9.098, 10.241, 15.629], [6.554, 10.238, 18.54], [2.707, 5.309, 24.529], [0.986, 1.93, 20.532], [4.092, 5.713, 19.236], [8.004, 8.96, 18.743], [6.205, 3.869, 23.003], [6.207, 0.057, 24.536], [0.954, 1.202, 24.109], [7.953, 10.236, 22.715], [5.86, 10.006, 13.254], [2.629, 3.484, 17.034], [2.563, 8.482, 20.688], [1.574, 0.549, 17.597], [8.3, 2.919, 16.745], [9.966, 4.694, 19.213], [7.956, 6.458, 24.1], [4.452, 7.706, 22.522], [0.956, 10.238, 22.708], [0.968, 4.017, 16.131], [2.704, 2.499, 24.484], [7.951, 2.459, 22.524], [2.202, 0.986, 14.998], [0.511, 0.452, 15.962], [6.208, 7.748, 24.477], [7.955, 1.207, 24.108], [4.456, 10.234, 22.721], [2.706, 3.867, 23.008], [9.719, 3.659, 20.945], [9.695, 1.094, 20.293], [0.885, 3.179, 18.945], [6.212, 8.952, 20.838], [6.205, 9.12, 23.005], [9.705, 9.123, 22.994], [0.411, 7.546, 16.408], [2.691, 4.286, 19.025], [4.057, 8.428, 15.731], [4.456, 6.453, 24.105], [2.699, 7.751, 24.475], [9.698, 2.503, 24.486], [7.951, 7.708, 22.515], [0.751, 7.68, 20.147], [1.29, 5.728, 19.494], [9.707, 5.314, 24.527], [4.455, 4.982, 22.714], [6.187, 3.542, 20.857], [9.706, 7.754, 24.465], [4.508, 1.763, 20.458], [4.452, 2.455, 22.524], [2.704, 9.12, 23.0], [4.398, 2.962, 18.85], [2.71, 3.524, 20.868], [9.385, 6.457, 19.913], [9.73, 4.576, 17.175], [8.001, 7.883, 20.355], [9.707, 0.059, 24.525], [6.206, 5.307, 24.528], [9.764, 8.822, 20.922], [6.556, 6.414, 20.054], [8.104, 2.222, 20.477], [2.701, 0.057, 24.528], [4.547, 0.248, 18.933], [7.955, 4.986, 22.712], [0.958, 7.708, 22.511], [6.202, 2.5, 24.479], [9.704, 3.871, 23.009], [6.517, 1.043, 20.227], [8.143, 3.538, 18.891], [6.047, 4.706, 18.996], [3.57, 1.183, 17.164], [4.515, 7.769, 20.09], [3.659, 3.574, 10.394], [4.749, 1.39, 15.494], [1.449, 5.941, 16.172], [7.169, 5.623, 14.544], [9.184, 7.012, 15.642], [7.18, 0.153, 15.041], [5.339, 6.318, 16.387], [3.654, 2.446, 13.964], [1.406, 3.565, 14.235], [1.623, 7.278, 10.264], [7.685, 2.411, 14.85], [5.916, 9.839, 16.64], [3.144, 9.43, 14.168], [6.793, 8.08, 15.371], [0.586, 8.157, 18.255], [7.502, 1.268, 17.508], [10.198, 2.316, 16.138], [5.391, 8.141, 18.145], [1.127, 9.031, 15.324], [6.992, 3.431, 12.888]]}, "structure_after_r2SCAN": {"cell_angstrom": [10.5, 10.5, 30.0], "elements": "O Si O O O Si Si Si Si O O Si O O Si O O Si O O O Si O O O O O Si Si Si O O O O O Si O Si O Si O O O Si Si O O O Si Si O O Si O Si O O O O O O Si O O Si O O O O O O Si Hf O O Hf O Hf O Hf O O Hf O Hf O O O O O Hf Hf Hf O O Hf O O O Hf O Hf O Hf O O O O Hf Hf Hf Hf O Hf O O O Hf O O O O O Hf O Hf O O O O Hf O O O O Hf O O O O O Hf O O Ce Ce Ce Lu O O O O Ce O Lu O O O O Ce O O O O O O Ce", "tags": "00010110100001111010110111100011010001011100000110011110100001100101011122221121112222111111222122112222111122111222211221212211111221112122221111111111111111111111111", "positions_angstrom": [[9.705, 2.914, 5.546], [5.353, 4.503, 6.957], [2.316, 9.972, 6.071], [5.73, 4.041, 10.972], [0.91, 6.389, 7.887], [7.915, 6.821, 14.618], [5.067, 0.226, 12.07], [0.956, 6.766, 6.287], [5.452, 7.718, 16.376], [6.154, 0.969, 8.152], [7.594, 1.298, 5.984], [10.492, 2.656, 8.696], [0.578, 3.699, 7.601], [8.306, 8.364, 10.721], [5.952, 4.763, 15.453], [0.376, 4.517, 12.065], [1.72, 9.85, 10.609], [9.18, 1.547, 6.323], [5.343, 10.298, 10.52], [6.654, 5.392, 6.577], [2.509, 2.878, 12.049], [1.531, 8.391, 11.321], [1.204, 1.643, 9.074], [7.991, 1.776, 11.66], [8.313, 7.571, 13.234], [6.705, 3.87, 16.63], [8.326, 4.498, 11.889], [7.882, 5.614, 7.583], [3.874, 9.891, 6.607], [2.011, 6.292, 9.072], [2.7, 0.398, 20.464], [6.645, 6.333, 10.274], [5.508, 2.968, 6.44], [2.669, 8.085, 12.413], [10.183, 0.298, 5.973], [0.75, 9.684, 6.536], [4.953, 0.424, 5.905], [8.091, 7.008, 9.876], [9.308, 1.839, 7.921], [1.017, 3.129, 12.609], [9.876, 0.326, 10.306], [5.081, 3.839, 14.453], [0.666, 5.363, 5.464], [6.073, 1.426, 6.587], [3.725, 6.947, 6.77], [9.153, 5.271, 6.738], [5.13, 4.514, 8.578], [2.218, 4.835, 9.647], [9.649, 4.658, 10.992], [10.303, 4.247, 6.28], [4.221, 5.457, 6.312], [9.906, 3.418, 9.98], [0.806, 0.109, 9.511], [0.112, 8.289, 12.112], [6.331, 4.83, 9.717], [3.804, 10.355, 8.171], [5.323, 1.805, 12.484], [2.442, 7.147, 5.834], [4.506, 8.368, 6.532], [0.769, 9.697, 8.169], [0.193, 8.203, 6.07], [9.034, 8.56, 12.166], [8.908, 10.124, 12.645], [7.91, 7.113, 8.233], [4.909, 0.551, 9.121], [0.026, 1.832, 12.432], [7.689, 4.542, 8.804], [4.155, 1.862, 9.58], [3.37, 6.848, 8.366], [3.51, 0.244, 12.607], [9.411, 6.085, 10.246], [9.343, 0.938, 11.714], [1.029, 5.811, 23.989], [1.021, 1.809, 22.421], [1.029, 4.334, 22.605], [4.527, 0.557, 24.002], [9.065, 9.845, 15.533], [6.595, 9.747, 18.433], [2.779, 4.66, 24.421], [1.018, 1.379, 20.38], [4.162, 5.193, 19.101], [8.058, 8.472, 18.63], [6.276, 3.22, 22.895], [6.279, -0.591, 24.428], [1.025, 0.554, 24.001], [8.025, 9.588, 22.607], [5.811, 9.747, 13.138], [2.696, 3.017, 16.919], [2.643, 7.896, 20.606], [1.585, 0.097, 17.528], [8.319, 2.495, 16.646], [10.022, 4.168, 19.136], [8.027, 5.81, 23.992], [4.524, 7.058, 22.414], [1.027, 9.589, 22.6], [0.99, 3.576, 16.099], [2.776, 1.851, 24.376], [8.022, 1.81, 22.416], [2.129, 0.64, 14.932], [0.487, 0.016, 15.908], [6.28, 7.1, 24.369], [8.026, 0.559, 24.0], [4.528, 9.585, 22.613], [2.777, 3.218, 22.9], [9.805, 3.051, 20.831], [9.741, 0.532, 20.111], [0.952, 2.669, 18.803], [6.28, 8.384, 20.741], [6.277, 8.472, 22.897], [9.776, 8.475, 22.886], [0.454, 7.116, 16.3], [2.756, 3.765, 18.923], [4.003, 8.12, 15.721], [4.528, 5.805, 23.996], [2.771, 7.103, 24.367], [9.769, 1.854, 24.378], [8.023, 7.06, 22.407], [0.819, 7.125, 20.049], [1.36, 5.184, 19.427], [9.778, 4.665, 24.419], [4.526, 4.334, 22.606], [6.252, 2.973, 20.757], [9.777, 7.105, 24.357], [4.53, 1.223, 20.351], [4.524, 1.806, 22.416], [2.776, 8.471, 22.892], [4.458, 2.44, 18.732], [2.804, 2.948, 20.746], [9.447, 5.926, 19.816], [9.744, 4.14, 17.118], [8.073, 7.367, 20.225], [9.778, -0.59, 24.417], [6.277, 4.659, 24.42], [9.832, 8.262, 20.814], [6.621, 5.895, 19.898], [8.165, 1.66, 20.361], [2.772, -0.592, 24.42], [4.582, -0.241, 18.833], [8.026, 4.337, 22.604], [1.029, 7.059, 22.403], [6.274, 1.851, 24.371], [9.775, 3.222, 22.9], [6.566, 0.499, 20.129], [8.185, 3.044, 18.811], [6.11, 4.137, 18.917], [3.599, 0.69, 17.083], [4.589, 7.21, 19.99], [3.649, 3.57, 10.401], [4.684, 0.947, 15.327], [1.46, 5.499, 16.097], [7.171, 5.346, 14.442], [9.187, 6.655, 15.562], [7.145, -0.182, 14.909], [5.305, 5.995, 16.249], [3.588, 2.172, 13.911], [1.4, 3.275, 14.191], [1.52, 7.281, 10.21], [7.676, 2.057, 14.768], [5.874, 9.493, 16.545], [3.181, 9.179, 14.107], [6.773, 7.768, 15.286], [0.683, 7.634, 18.166], [7.505, 0.85, 17.412], [10.204, 1.894, 16.056], [5.472, 7.736, 18.048], [1.167, 8.637, 15.258], [6.96, 3.235, 12.824]]}, "run_times": ["melt and quench of 2 cells with the learned potential PET-MAD, 64 runs (167 atoms): 2,022 to 11,481 s each on 4 vCPUs (AMD EPYC, Intel Xeon).", "r²SCAN relaxation, 128 runs (167 atoms): 419 to 11,751 s each on 16 vCPUs (AMD EPYC, Intel Xeon).", "HSE06 single point, 4 runs (167 atoms): 603 to 1,278 s each on 16 vCPUs (AMD EPYC, Intel Xeon)."]}